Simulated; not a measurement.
{"material": "amorphous SiO₂/largely crystalline HfO₂ with an oxide layer of Ta", "family": "dipole layers between amorphous silica and largely crystalline hafnia", "design": {"dopant": "Ta", "codopant": null, "share": 50}, "added_cations_1e14_per_cm2": {"Ta": 7.26}, "method": "Learned potentials made this structure. NEP89 quenched the two films, and PET-MAD relaxed them, and then, with every mass set to 25 u, melted the middle of the stack at 5000 K, held it at 3200 K for 4.5 ps, cooled it to 1400 K in 9 ps and then to 100 K, and relaxed it. r²SCAN at 500 eV (PAW, Γ point, dipole correction) then relaxed it for up to 12 steps, towards 0.12 eV/Å. Atoms tagged 0 stayed where the potentials put them, and those tagged 2 moved as one body. The undoped stacks' and crystalline oxides' values were calculated beforehand in the DFT code, with the same PAW files. A threshold shift is the vacuum step of a blank, which is the same stack with a layer of HfO₂, less this stack's.", "check_against_measurements": "This method missed its check: for six elements, differences between mean shifts were 0.32 V off, where 0.25 was allowed and predicting no change gives 0.44. That supports a large change's direction, and not its size. The other quantities are unchecked.", "limits": "There is no silicon channel, gate metal or fixed charge, and the layer was put at the interface by hand. The potentials have no explicit long-range electrostatics. PET-MAD's energies favour large dipoles more than r²SCAN's do, so it probably exaggerates differences between layers. The slab's free faces can set its gap. The melt's height is fixed by an assumed volume for each oxide, which the added thickness mostly repeats.", "note": "This is one small glass. Its step scatters from glass to glass by 0.6 to 1.2 V, depending on the layer, so only the mean of many is a prediction. A state's shares are as the DFT code divides it among the atoms, and another division would give other shares.", "zero_of_the_shifts": "The blank only adds HfO₂ to HfO₂, which should shift nothing, yet its vacuum step lies 0.26 ± 0.05 V from that of the stack with no layer, for an unknown cause. So the zero of these shifts is unsure by about that much, and those from the blank were mostly more negative than the measured ones. This layer's mean shift is negative from the blank and positive from the stack with no layer, so the calculation doesn't show which way it moves a threshold.", "threshold_shift_of_all_cells_V": {"mean": -0.119, "standard_error": 0.067, "cells": 127, "mean_from_the_stack_with_no_layer": 0.142}, "r2SCAN": {"vacuum_step_hafnia_less_silica_eV": -0.151, "slab_gap_eV": 3.565, "highest_filled_state_shares": {"O": 0.94, "Si": 0.0, "Hf": 0.03, "Ta": 0.02}, "lowest_empty_state_shares": {"O": 0.38, "Si": 0.03, "Hf": 0.0, "Ta": 0.59}, "threshold_shift_V": -0.623, "largest_force_left_eV_per_angstrom": 0.064, "dopants": {"Ta": {"effective_coordination_number": 4.85, "oxygen_bond_angstrom": 1.914, "share_of_its_oxygens_on_Si": 0.31, "share_of_its_oxygens_on_Hf": 0.67}}, "Si_O_Si_bridges": 41, "oxygens_on_one_Si": 14, "O_O_bonds": 0}, "structure_from_the_learned_potentials": {"cell_angstrom": [10.5, 10.5, 30.0], "elements": "O O O O O O Si O O O O Si O Si O O O O O O Si Si O O O Si O O Si Si O O Si O O O Si Si O O O Si O Si O Si O O O O O Si Si Si O O Si Si O Si O Si O Si O O O Si O O O Si O O O Hf O O O Hf Hf Hf O O O Hf Hf O O O O O O O O O O O Hf O O Hf O Hf O Hf O O Hf Hf O O Hf O O Hf Hf Hf O O O O O Hf Hf Hf O O O O O O Hf O O O Hf Hf O O Hf Hf O O O O O O Ta O O Ta Ta Ta O Ta O O Ta O O O Ta Ta O O O O O O O O", "tags": "1000110101101101010001000110101111010011010010111001100011011011001000101211222212112122121222211111122121122121211221122221211112122112111222121111111111111111111111111111", "positions_angstrom": [[10.207, 4.86, 12.757], [0.661, 9.747, 8.305], [6.392, 0.08, 6.04], [7.056, 6.276, 7.93], [9.676, 1.93, 12.136], [6.687, 4.406, 9.921], [3.548, 4.322, 8.552], [0.819, 8.053, 12.933], [1.014, 5.761, 5.682], [1.727, 9.112, 10.671], [8.686, 7.003, 12.887], [2.032, 4.522, 5.981], [4.785, 8.104, 9.861], [6.029, 9.151, 9.948], [0.21, 8.219, 6.187], [8.772, 1.933, 9.569], [8.786, 9.761, 7.03], [3.695, 5.542, 9.656], [6.623, 9.384, 8.454], [3.448, 2.837, 9.199], [7.683, 5.137, 8.861], [5.82, 0.528, 12.395], [4.848, 4.446, 7.582], [6.923, 8.059, 6.104], [3.56, 4.6, 5.329], [10.171, 6.583, 9.608], [5.574, 6.223, 11.415], [0.083, 6.417, 8.093], [1.551, 10.251, 9.568], [8.781, 2.547, 8.054], [5.789, 0.003, 10.818], [3.118, 7.215, 11.71], [2.214, 8.532, 12.105], [5.119, 1.919, 15.141], [0.452, 0.403, 5.926], [1.358, 6.106, 14.599], [10.4, 6.648, 6.483], [6.131, 1.59, 6.607], [0.798, 5.972, 10.582], [8.766, 5.317, 14.906], [1.228, 3.154, 5.532], [0.65, 4.601, 11.403], [7.602, 1.926, 7.166], [0.953, 1.858, 6.493], [9.91, 8.096, 10.154], [5.069, 4.354, 5.976], [8.751, 5.86, 9.877], [5.583, 9.892, 13.5], [0.107, 3.53, 10.356], [2.431, 1.623, 7.102], [10.278, 2.245, 7.547], [8.788, 0.991, 13.129], [10.057, 2.023, 10.574], [3.51, 1.493, 8.295], [5.62, 2.829, 5.655], [5.017, 1.381, 7.761], [8.753, 5.43, 13.334], [6.314, 4.785, 11.486], [8.871, 6.285, 5.997], [4.249, 6.753, 10.637], [0.727, 0.985, 10.214], [7.275, 6.494, 6.338], [7.654, 4.741, 12.404], [0.785, 7.639, 14.558], [2.263, 4.556, 7.593], [8.531, 4.134, 7.922], [5.34, 3.802, 12.262], [10.399, 9.663, 6.859], [6.222, 5.468, 5.583], [3.064, 0.186, 9.104], [2.928, 9.615, 12.996], [7.186, 9.444, 6.919], [7.562, 9.22, 20.869], [4.031, 10.206, 24.659], [2.054, 1.085, 14.91], [9.331, 8.118, 20.358], [9.267, 2.559, 22.657], [7.527, 7.766, 24.613], [7.533, 10.209, 24.661], [5.778, 3.807, 24.241], [5.777, 2.816, 20.584], [7.53, 1.148, 23.136], [0.432, 1.394, 20.878], [7.461, 1.329, 21.07], [4.029, 2.513, 24.608], [0.262, 0.461, 18.809], [4.033, 6.393, 23.135], [9.28, 0.029, 22.847], [9.326, 4.376, 19.214], [4.028, 4.956, 24.667], [0.472, 6.71, 20.848], [2.273, 2.553, 22.656], [0.534, 4.953, 24.671], [9.275, 7.807, 22.656], [5.782, 0.03, 22.844], [7.541, 3.863, 20.891], [0.113, 5.828, 17.3], [7.607, 5.155, 17.312], [2.225, 2.669, 20.499], [7.489, 6.678, 20.984], [0.621, 3.906, 20.804], [5.783, 9.058, 24.233], [5.776, 2.556, 22.653], [5.854, 6.081, 16.668], [7.528, 4.958, 24.671], [9.333, 2.874, 20.578], [2.302, 4.107, 18.965], [0.524, 2.511, 24.612], [9.277, 3.808, 24.246], [5.794, 7.97, 20.483], [5.782, 5.277, 22.851], [9.884, 7.722, 15.3], [7.53, 6.396, 23.141], [4.128, 6.599, 20.927], [5.858, 1.4, 19.092], [2.284, 9.055, 24.234], [0.534, 6.39, 23.139], [3.906, 0.332, 14.295], [2.406, 6.584, 19.065], [2.289, 7.802, 22.649], [7.523, 2.515, 24.614], [4.037, 7.764, 24.607], [9.282, 5.281, 22.859], [2.316, 8.032, 20.452], [4.03, 1.144, 23.134], [0.649, 5.331, 19.182], [0.676, 9.178, 20.101], [0.561, 10.196, 16.934], [4.046, 9.188, 20.799], [0.539, 7.761, 24.606], [5.795, 4.812, 15.027], [2.282, 5.275, 22.849], [9.281, 9.06, 24.239], [0.411, 3.206, 14.989], [8.906, 6.964, 18.806], [0.532, 10.202, 24.664], [7.547, 5.337, 19.393], [4.147, 0.15, 19.388], [4.073, 1.377, 21.016], [2.278, 0.027, 22.845], [0.529, 1.143, 23.138], [2.28, 3.807, 24.241], [5.741, 6.699, 18.87], [5.783, 7.806, 22.649], [7.353, 7.47, 16.398], [4.438, 7.517, 16.292], [9.062, 9.977, 12.516], [9.018, 9.646, 18.907], [7.472, 0.143, 19.54], [5.773, 4.278, 19.209], [9.353, 1.008, 14.628], [4.976, 3.42, 14.134], [3.155, 8.699, 16.726], [0.446, 1.25, 15.818], [2.344, 1.114, 19.111], [8.857, 8.368, 11.683], [4.006, 10.228, 16.302], [1.904, 8.483, 15.342], [1.485, 4.33, 14.106], [0.395, 2.113, 17.456], [5.926, 9.481, 19.018], [7.241, 1.308, 12.754], [3.97, 5.24, 19.251], [8.946, 6.452, 16.548], [7.243, 8.442, 10.826], [3.954, 3.856, 20.74], [3.208, 3.867, 14.595], [1.934, 4.097, 12.221], [8.915, 1.531, 19.068], [2.958, 9.043, 18.579], [4.554, 1.529, 12.716], [4.196, 5.139, 17.423]]}, "structure_after_r2SCAN": {"cell_angstrom": [10.5, 10.5, 30.0], "elements": "O O O O O O Si O O O O Si O Si O O O O O O Si Si O O O Si O O Si Si O O Si O O O Si Si O O O Si O Si O Si O O O O O Si Si Si O O Si Si O Si O Si O Si O O O Si O O O Si O O O Hf O O O Hf Hf Hf O O O Hf Hf O O O O O O O O O O O Hf O O Hf O Hf O Hf O O Hf Hf O O Hf O O Hf Hf Hf O O O O O Hf Hf Hf O O O O O O Hf O O O Hf Hf O O Hf Hf O O O O O O Ta O O Ta Ta Ta O Ta O O Ta O O O Ta Ta O O O O O O O O", "tags": "1000110101101101010001000110101111010011010010111001100011011011001000101211222212112122121222211111122121122121211221122221211112122112111222121111111111111111111111111111", "positions_angstrom": [[10.279, 4.64, 12.56], [0.661, 9.747, 8.305], [6.392, 0.08, 6.04], [7.056, 6.276, 7.93], [9.557, 1.792, 12.081], [6.634, 4.354, 9.794], [3.548, 4.322, 8.552], [0.774, 7.884, 12.854], [1.014, 5.761, 5.682], [1.822, 8.996, 10.618], [8.665, 6.707, 12.813], [2.032, 4.522, 5.981], [4.865, 7.939, 9.875], [6.093, 8.998, 9.936], [0.21, 8.219, 6.187], [8.737, 1.824, 9.519], [8.786, 9.761, 7.03], [3.685, 5.499, 9.661], [6.623, 9.384, 8.454], [3.448, 2.837, 9.199], [7.683, 5.137, 8.861], [5.814, 0.243, 12.4], [4.848, 4.446, 7.582], [6.923, 8.059, 6.104], [3.56, 4.6, 5.329], [10.212, 6.502, 9.619], [5.552, 6.0, 11.484], [0.083, 6.417, 8.093], [1.574, 10.182, 9.576], [8.781, 2.547, 8.054], [5.824, -0.174, 10.813], [3.136, 7.088, 11.723], [2.213, 8.395, 12.075], [5.091, 1.557, 15.124], [0.452, 0.403, 5.926], [1.528, 5.841, 14.333], [10.4, 6.648, 6.483], [6.131, 1.59, 6.607], [0.881, 5.796, 10.465], [8.86, 4.762, 14.644], [1.228, 3.154, 5.532], [0.731, 4.402, 11.24], [7.602, 1.926, 7.166], [0.953, 1.858, 6.493], [9.997, 7.99, 10.234], [5.069, 4.354, 5.976], [8.769, 5.814, 9.884], [5.619, 9.57, 13.461], [0.098, 3.355, 10.225], [2.431, 1.623, 7.102], [10.278, 2.245, 7.547], [8.729, 0.844, 13.119], [10.004, 1.879, 10.542], [3.51, 1.493, 8.295], [5.62, 2.829, 5.655], [5.017, 1.381, 7.761], [8.785, 5.095, 13.12], [6.277, 4.546, 11.389], [8.871, 6.285, 5.997], [4.288, 6.629, 10.684], [0.693, 0.831, 10.291], [7.275, 6.494, 6.338], [7.692, 4.435, 12.171], [0.806, 7.298, 14.435], [2.263, 4.556, 7.593], [8.531, 4.134, 7.922], [5.325, 3.438, 11.989], [10.399, 9.663, 6.859], [6.222, 5.468, 5.583], [3.064, 0.186, 9.104], [2.91, 9.434, 13.018], [7.186, 9.444, 6.919], [7.592, 8.23, 20.439], [4.071, 9.178, 24.19], [2.181, 0.724, 15.069], [9.392, 7.129, 19.987], [9.307, 1.532, 22.189], [7.567, 6.738, 24.145], [7.573, 9.181, 24.193], [5.818, 2.779, 23.773], [5.814, 1.81, 20.117], [7.57, 0.121, 22.668], [0.468, 0.407, 20.431], [7.468, 0.31, 20.609], [4.068, 1.485, 24.14], [0.27, -0.524, 18.486], [4.073, 5.365, 22.667], [9.32, -0.999, 22.379], [9.363, 3.481, 18.829], [4.068, 3.928, 24.198], [0.503, 5.705, 20.386], [2.313, 1.525, 22.188], [0.573, 3.925, 24.203], [9.315, 6.779, 22.187], [5.822, -0.998, 22.376], [7.57, 2.849, 20.43], [0.204, 4.962, 16.895], [7.676, 4.354, 16.9], [2.309, 1.656, 20.016], [7.542, 5.686, 20.549], [0.719, 2.894, 20.321], [5.823, 8.03, 23.765], [5.816, 1.529, 22.185], [5.947, 5.346, 16.316], [7.568, 3.93, 24.202], [9.392, 1.92, 20.117], [2.469, 3.085, 18.478], [0.563, 1.483, 24.143], [9.317, 2.78, 23.777], [5.838, 7.012, 20.067], [5.822, 4.25, 22.383], [9.947, 7.176, 15.228], [7.57, 5.368, 22.673], [4.184, 5.597, 20.461], [5.909, 0.405, 18.613], [2.324, 8.027, 23.766], [0.574, 5.362, 22.67], [3.962, -0.01, 14.426], [2.437, 5.544, 18.673], [2.329, 6.774, 22.181], [7.563, 1.487, 24.146], [4.077, 6.736, 24.138], [9.321, 4.253, 22.39], [2.364, 7.007, 20.024], [4.07, 0.116, 22.665], [0.763, 4.269, 18.692], [0.744, 8.193, 19.669], [0.266, 9.765, 16.495], [4.081, 8.2, 20.331], [0.578, 6.733, 24.137], [6.061, 4.251, 14.591], [2.322, 4.247, 22.38], [9.321, 8.032, 23.77], [0.58, 2.844, 14.771], [8.914, 6.059, 18.403], [0.571, 9.174, 24.196], [7.569, 4.36, 18.977], [4.207, -0.841, 18.884], [4.125, 0.377, 20.521], [2.318, -1.001, 22.377], [0.569, 0.115, 22.67], [2.319, 2.779, 23.773], [5.827, 5.753, 18.468], [5.823, 6.778, 22.181], [7.399, 6.769, 16.149], [4.579, 6.706, 15.586], [8.988, 9.814, 12.523], [9.096, 8.658, 18.537], [7.509, -0.856, 19.093], [5.816, 3.27, 18.715], [9.314, 0.89, 14.59], [5.018, 2.927, 13.88], [3.418, 7.876, 16.308], [0.466, 0.988, 15.757], [2.379, 0.047, 18.657], [8.88, 8.171, 11.728], [4.247, 9.511, 16.258], [1.925, 8.143, 15.236], [1.592, 4.04, 13.908], [0.49, 1.621, 17.474], [5.976, 8.471, 18.568], [7.156, 1.138, 12.814], [4.047, 4.264, 18.813], [9.003, 5.77, 16.347], [7.32, 8.267, 10.762], [4.022, 2.87, 20.316], [3.324, 3.581, 14.333], [2.005, 3.825, 12.015], [8.93, 0.554, 18.636], [3.058, 7.926, 18.122], [4.526, 1.211, 12.714], [4.265, 4.373, 16.967]]}, "run_times": ["melt and quench of 2 cells with the learned potential PET-MAD, 64 runs (172 atoms): 2,169 to 5,211 s each on 4 vCPUs (AMD EPYC, Intel Xeon).", "r²SCAN relaxation, 128 runs (172 atoms): 123 to 933 s each on 16 vCPUs (AMD EPYC, Intel Xeon).", "HSE06 single point, 4 runs (172 atoms): 501 to 856 s each on 16 vCPUs (AMD EPYC, Intel Xeon)."]}